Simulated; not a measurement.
{"formula": "La2Cu2O2TeS", "space_group": "P4mm", "property": "Bader charges", "method": {"name": "r²SCAN, with Bader's analysis of the density", "program": "our DFT code", "known_error": "In our tests on over 100 crystals, our DFT code's and VASP's mean charges of an element differed by 0.01 e in the median, and by about 0.3 e at most, in perchlorates, where our DFT code's match a calculation with all the electrons."}, "notes": ["A Bader charge is not an oxidation state: in a salt it's usually smaller, and in an alloy it also counts how the atoms share the space.", "Our own script averages the atoms' charges, and gives any maximum of the density on a bond between two like atoms of a non-metal or metalloid to those atoms.", "The values leave out spin–orbit coupling.", "The remaining notes are on the crystal's structure and ground state.", "r²SCAN puts Cu's and Ag's filled d levels too high, so such a compound's gap is typically 0.6 to 1.1 eV too narrow, and can close.", "With spin–orbit coupling a gap in r²SCAN is usually too narrow, so it needn't be nearer the real one than the gap without."], "values": {"mean_charges_e": {"La": 2.03, "Cu": 0.34, "O": -1.35, "Te": -0.92, "S": -1.12}, "mean_basin_volumes_Å3": {"La": 19.5, "Cu": 13.7, "O": 13.2, "Te": 33.5, "S": 23.1}}, "structure": {"cell": {"a": 4.075, "c": 9.011}, "sites": [["La", "1a", 0, 0, 0], ["La", "1b", 0.5, 0.5, 0.2725], ["Cu", "2c", 0.5, 0, 0.6798], ["O", "2c", 0.5, 0, 0.1371], ["Te", "1a", 0, 0, 0.488], ["S", "1b", 0.5, 0.5, 0.8194]], "relaxed_in": "r²SCAN", "starting_structure": "a calculated one from the Open Quantum Materials Database"}, "ground_state": {"method": "r²SCAN", "program": "our DFT code", "energy_above_hull_meV_per_atom": 25, "magnetic_order": "none"}, "run_times": {"this_property": ["Our DFT code, r²SCAN single point with Bader charges (8 atoms, 256 k-points): 13 s on 4 vCPUs (AMD EPYC)."]}}